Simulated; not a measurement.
{"formula": "MgSnAs2", "space_group": "I-42d", "property": "point defect", "of": {"defect": "Li on Mg's site"}, "method": {"name": "r²SCAN+rVV10 supercell at one k-point, searched from several starting structures in PBEsol, corrected for its size, and set against HSE06's band edges", "program": "VASP 6.6.1, with our DFT code for the band edges and the permittivity, and pydefect 0.10.1 for the correction", "known_error": "Twenty-four acceptors' levels were 0.26 eV from measured ones on average, and mostly too deep; formation energies were 0.5 eV off for Schottky and Frenkel pairs, nearly all in halides, and a like calculation of neutral oxygen vacancies was 0.8 eV off."}, "notes": ["Charges from +1 to −1 were calculated, in a supercell of 48 atoms whose images lie 11.3 Å apart. There, at one mean-value k-point, away from Γ, VASP relaxed six defect structures with PBEsol, and then, with r²SCAN+rVV10, the best at each charge that the defect held. A relaxation stops, often at its first step in the second functional, once it is predicted to gain under 4 meV more in the first or 8 meV in the second, and that gain is counted. One that runs out of steps may have up to 50 meV left. The size correction (after Kumagai and Oba) uses a static permittivity of 11.7 to 12.5 by axis.", "Only the nearest neighbours are listed, so longer bonds may be left out."], "caution": "The crystal's structure or ground state is in some doubt; see the notes after the results.", "values": {"host_band_gap_eV": 1.3, "stable_charges": [0, -1], "transition_levels": [{"charges": "0/-1", "above_valence_band_eV": 0.03, "below_conduction_band_eV": 1.27, "kind": "shallow acceptor"}], "formation_energy_with_fermi_level_at_valence_band_top_eV": {"0": 1.2, "-1": 1.23}, "formation_energy_with_fermi_level_in_mid_gap_eV": 0.58, "growth_for_these_energies": {"favours_the_defect": "most", "chemical_potentials_from_elements_at_0_K_eV": {"Li": -1.24, "Mg": -1.39}, "in_equilibrium_with": ["solid MgAs₄ from the Materials Project", "solid SnAs (structure by analogy)", "solid LiMgAs from the Materials Project"]}}, "structure": {"cell": {"a": 6.072, "c": 11.871}, "sites": [["Mg", "4a", 0, 0, 0], ["Sn", "4b", 0, 0, 0.5], ["As", "8d", 0.2499, 0.25, 0.125]], "relaxed_in": "r²SCAN+rVV10", "starting_structure": "a calculated one from the Materials Project"}, "ground_state": {"method": "r²SCAN+rVV10", "program": "our DFT code", "energy_above_hull_meV_per_atom": 0, "magnetic_order": "none"}, "notes_on_the_results": {"notes": ["Aligned by the mean electrostatic potential, HSE06's valence-band top lies 0.18 eV below r²SCAN+rVV10's, and its conduction-band bottom 0.12 eV above r²SCAN+rVV10's, whose gap is 1.00 eV with the supercell's settings. These values leave out spin–orbit coupling, which narrows the ground state's gap by 0.07 eV. Unless it is said below, a deep level stays put while those edges move, so its depth changes by that edge's shift.", "The level (0/−1) is shallow: no deeper state of its hole was found by a search that began in PBEsol, and a hydrogen-like model with a calculated band mass of 0.33 free-electron masses binds it by roughly 0.031 eV.", "At a charge of −1, it has 4 As at 2.50 Å, where Mg had 4 As at 2.61 Å.", "With the Fermi level less than 0.06 eV below the conduction-band bottom its energy is below zero, so it would form until it had pushed the Fermi level back.", "The remaining notes are on the crystal's structure and ground state.", "At its size, the gap in r²SCAN+rVV10 is typically 20 to 40% too narrow, by our tests, and can be under half the real one."]}, "run_times": {"this_property": ["Our DFT code, r²SCAN single point, 2 runs (8 atoms): 5 s (75 k-points) and 12 s (200 k-points) on 4 vCPUs.", "Our DFT code, r²SCAN single point with band energies, 3 runs (8 atoms): from 8 s (5×5×5 k-mesh, bands at 4 k-points) to 23 s (75 k-points, bands at 49 k-points) on 4 vCPUs, summing to 48 s.", "Our DFT code, HSE06 single point with band energies (8 atoms, 75 k-points, bands at 2 k-points): 52 s on 16 vCPUs (AMD EPYC).", "Our DFT code, r²SCAN DFPT Γ-point phonons, permittivity and Born charges with their ground state (8 atoms, 5×5×5 k-mesh, 9×9×9 k-mesh for the density and further k-points of its own for the field's response): 73 s on 16 vCPUs (AMD EPYC).", "pydefect, finite-size charge corrections, 5 runs: 2 to 3 s each on 4 vCPUs (AMD EPYC), summing to 12 s.", "Its runs, timed or not, include those on the perfect crystal, and any on an element, but not those behind its hull of competing phases."]}}